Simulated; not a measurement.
{"formula": "Sc3GaO", "space_group": "C2/c", "property": "relaxed structure and formation energy", "method": {"name": "r²SCAN", "program": "dft", "known_error": "On compounds other than oxides and halides in our tests, it missed measured formation enthalpies by 0.06 eV per atom and volumes by 1.6% on average. Its competing phases and elements may have used any of our builds. Put on one zero, their energies agreed within 0.13 meV per atom in nine of ten, but about one magnetic run in fifty ended in another state."}, "notes": ["The hull is built from a list of measured and predicted phases of these elements, in the same method. Most of those were relaxed by a learned potential and then loosely by DFT, which in a few left the potential's cell as it was.", "In our tests the cohesive energies of 22 transition metals missed by 0.4 eV per atom on average, and a compound carries its elements' errors in proportion.", "The states at the Fermi level are averaged over about 0.1 eV.", "A label such as Sc1 counts that element's sites, in the structure's order.", "The formation energy is relative to hcp Sc (ferromagnetic in r²SCAN, unlike the real metal; the moments lower that metal by about 40 meV per Sc atom), α-Ga and O₂ molecules."], "caution": "Some of these results are doubtful; see the notes after them.", "structure": {"cell": {"a": 5.88, "b": 10.675, "c": 5.844, "beta": 103.67}, "sites": [["Sc", "4e", 0, 0.248, 0.25], ["Sc", "8f", 0.2441, 0.4604, 0.0026], ["Ga", "4e", 0, 0.756, 0.25], ["O", "4e", 0, 0.4421, 0.25]], "relaxed_in": "r²SCAN", "before_relaxation": {"source": "a calculated one from the Alexandria database", "space_group": "C2/c", "cell": {"a": 5.92, "b": 10.721, "c": 5.883, "beta": 104.07}, "sites": [["Sc", "4e", 0, 0.2471, 0.25], ["Sc", "8f", 0.2444, 0.4609, 0.0042], ["Ga", "4e", 0, 0.7556, 0.25], ["O", "4e", 0, 0.4413, 0.25]]}}, "values": {"formation_energy_eV_per_atom": -1.553, "energy_above_hull_meV_per_atom": 86, "cohesive_energy_eV_per_atom": 5.11, "band_gap_eV": 0.0, "states_at_fermi_level_per_eV_per_atom": 0.4, "unenhanced_sommerfeld_coefficient_mJ_per_K2_per_mol_of_atoms": 0.95, "density_g_per_cm3": 4.11, "volume_Å3_per_atom": 17.82, "magnetic_order": "none", "dimensions_of_bonding": 3, "is_polar": false, "nearest_neighbours_Å": {"Sc–O": 2.07, "Sc–Ga": 2.84}, "neighbours": {"Sc1": "1 O at 2.07 Å, 4 Ga (2 at 2.92 and 2 at 2.94 Å) and 10 Sc at 3.21 to 3.62 Å", "Sc2": "2 O at 2.08 and 2.27 Å (93° apart), 2 Ga at 2.84 and 2.93 Å and 10 Sc at 2.99 to 3.65 Å", "Ga": "8 Sc at 2.84 to 2.94 Å", "O": "5 Sc (1 at 2.07, 2 at 2.08 and 2 at 2.27 Å) [OSc₅ trigonal bipyramid]"}, "shortest_distances_of_other_pairs_Å": {"Ga–Ga": 3.62}, "lowest_mixture_of_other_formulas": [{"formula": "Sc2Ga", "space_group": "P6_3/mmc", "share_of_atoms": 0.6, "formation_energy_eV_per_atom": -0.543, "structure_is_by_analogy": true}, {"formula": "Sc2O3", "space_group": "Ia-3", "share_of_atoms": 0.333, "formation_energy_eV_per_atom": -3.857, "structure_is_from": "the Materials Project"}, {"formula": "Sc", "share_of_atoms": 0.067}], "energy_above_that_mixture_meV_per_atom": 59}, "notes_on_the_results": {"notes": ["DFT reaches this structure both by itself and after a learned potential has taken the relaxation's first steps. No distortion of lower symmetry was looked for, except any that an order of spins or orbitals brings, so the crystal may be unstable against one.", "The crystal lies 86 meV per atom above another structure of this formula, one from OQMD in space group Pm-3m. That structure has a formation energy of −1.639 eV per atom and 16.3 Å³ per atom, and is listed with 5 atoms in its primitive cell. On its own mesh of k-points, that structure's gap is zero in r²SCAN.", "No lower state came from starting with parallel spins."]}, "run_times": {"relaxation_and_ground_state": ["The learned potential PET-MAD, first guess at the structure, which DFT may not use (10 atoms): 15 s on 4 vCPUs (AMD EPYC).", "r²SCAN single point, 3 runs (10 atoms): from 10 s (192 k-points, light settings) to 16 s (60 k-points, spin-polarised) on 4 vCPUs (Intel Xeon), summing to 40 s.", "r²SCAN single point, 3 runs (10 atoms): from 12 s (192 k-points, spin-polarised, light settings) to 24 s (525 k-points) on 16 vCPUs (Intel Xeon), summing to 55 s.", "r²SCAN relaxation, 3 runs (10 atoms): from 10 s (96 k-points, 5 steps) to 27 s (525 k-points, 5 steps) on 16 vCPUs (Intel Xeon), summing to 63 s.", "r²SCAN single point with band energies (10 atoms, 288 k-points, bands at 374 k-points): 26 s on 16 vCPUs (Intel Xeon).", "Together these used 42 vCPU-minutes."]}}